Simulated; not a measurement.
{"formula": "Sr4AlSb4", "space_group": "P4_2/nmc", "property": "Bader charges", "method": {"name": "r²SCAN+rVV10, with Bader's analysis of the density", "program": "our DFT code", "known_error": "In our tests on over 100 crystals, our DFT code's and VASP's mean charges of an element differed by 0.01 e in the median, and by about 0.3 e at most, in perchlorates, where our DFT code's match a calculation with all the electrons."}, "notes": ["A Bader charge is not an oxidation state: in a salt it's usually smaller, and in an alloy it also counts how the atoms share the space.", "Our own script averages the atoms' charges, and gives any maximum of the density on a bond between two like atoms of a non-metal or metalloid to those atoms.", "Electrons between the atoms, as in an electride, count as an atom's unless the density has a maximum there.", "The values leave out spin–orbit coupling."], "structure": {"origin_choice": 2, "cell": {"a": 9.521, "c": 6.893}, "sites": [["Sr", "8g", 0.25, 0.0157, 0.5538], ["Al", "2a", 0.75, 0.25, 0.75], ["Sb", "8g", 0.25, 0.5134, 0.039]], "relaxed_in": "r²SCAN+rVV10", "starting_structure": "a calculated one from the Alexandria database"}, "values": {"mean_charges_e": {"Sr": 1.41, "Al": 1.57, "Sb": -1.81}, "mean_basin_volumes_Å3": {"Sr": 21.6, "Al": 9.9, "Sb": 54.1}}, "ground_state": {"method": "r²SCAN+rVV10", "program": "our DFT code", "energy_above_hull_meV_per_atom": 47, "magnetic_order": "none"}, "run_times": {"this_property": ["Our DFT code, r²SCAN+rVV10 single point with Bader charges (18 atoms, 144 k-points): 26 s on 16 vCPUs (Intel Xeon)."]}}